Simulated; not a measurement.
{"formula": "SrMg3Pt2", "space_group": "C2/m", "property": "relaxed structure and formation energy", "method": {"name": "r²SCAN", "program": "our DFT code", "known_error": "On alloys and other crystals with few anions or none in our tests, it missed measured formation enthalpies by 0.05 eV per atom and volumes by 1.5% on average. Its competing phases and elements may have used any of our builds. Put on one zero, their energies agreed within 0.13 meV per atom in nine of ten, but about one magnetic run in fifty ended in another state."}, "notes": ["A learned potential took the relaxation's first steps, and DFT finished it. No distortion of lower symmetry was looked for, except any that an order of spins or orbitals brings, so the crystal may be unstable against one.", "The values with spin–orbit coupling rest on a further run, with no atom moved. All the others leave it out. In our tests on six compounds, our DFT code and VASP differed by 0.01 eV per atom on average in the coupling's effect on the formation energy.", "The hull is built from a list of measured and predicted phases of these elements, in the same method. Most of those were relaxed by a learned potential and then loosely by DFT, which in a few left the potential's cell as it was.", "In our tests the cohesive energies of 22 transition metals missed by 0.4 eV per atom on average, and a compound carries its elements' errors in proportion.", "The states at the Fermi level are averaged over about 0.1 eV.", "A label such as Mg1 counts that element's sites, in the structure's order.", "The formation energy is relative to fcc Sr (ferromagnetic in r²SCAN, unlike the real metal; the moments lower that metal by about 8 meV per Sr atom), hcp Mg and fcc Pt."], "values": {"formation_energy_eV_per_atom": -0.73, "energy_above_hull_meV_per_atom": 41, "cohesive_energy_eV_per_atom": 3.78, "band_gap_eV": 0.0, "states_at_fermi_level_per_eV_per_atom": 0.32, "unenhanced_sommerfeld_coefficient_mJ_per_K2_per_mol_of_atoms": 0.76, "density_g_per_cm3": 6.86, "volume_Å3_per_atom": 22.2, "magnetic_order": "none", "formation_energy_with_spin_orbit_eV_per_atom": -0.7, "band_gap_with_spin_orbit_eV": 0.0, "states_at_fermi_level_with_spin_orbit_per_eV_per_atom": 0.34, "dimensions_of_bonding": 3, "is_polar": false, "nearest_neighbours_Å": {"Mg–Pt": 2.62, "Pt–Pt": 2.63, "Sr–Pt": 3.3}, "neighbours": {"Sr": "7 Pt (6 at 3.30 to 3.40 and 1 at 3.86 Å) and 8 Mg at 3.55 to 3.75 Å", "Mg1": "3 Pt (1 at 2.62 and 2 at 2.65 Å), 7 Mg at 2.99 to 3.38 Å and 2 Sr at 3.55 and 3.64 Å [1 more Pt at 3.53 Å]", "Mg2": "4 Pt (1 at 2.68, 1 at 2.71 and 2 at 2.80 Å), 5 Mg (1 at 2.95, 2 at 2.96 and 2 at 3.02 Å) and 3 Sr (2 at 3.67 and 1 at 3.75 Å)", "Mg3": "3 Pt (1 at 2.64 and 2 at 2.65 Å), 3 Mg (1 at 2.95 and 2 at 2.99 Å) and 3 Sr (1 at 3.60 and 2 at 3.65 Å) [3 more Mg at 3.38 to 3.52 Å]", "Pt1": "6 Mg at 2.62 to 2.80 Å and 3 Sr (2 at 3.39 and 1 at 3.86 Å) [1 more Mg at 3.53 Å]", "Pt2": "1 Pt at 2.63 Å, 4 Mg (1 at 2.64, 2 at 2.65 and 1 at 2.68 Å) and 4 Sr (2 at 3.30 and 2 at 3.40 Å)"}, "lowest_mixture_of_other_formulas": [{"formula": "Sr2Mg12Pt7", "space_group": "P-6", "share_of_atoms": 0.7, "formation_energy_eV_per_atom": -0.76, "structure_is_from": "Alexandria"}, {"formula": "SrMgPt", "space_group": "P4/nmm", "share_of_atoms": 0.3, "formation_energy_eV_per_atom": -0.798, "structure_is_from": "OQMD"}], "energy_above_that_mixture_meV_per_atom": 41}, "structure": {"cell": {"a": 16.245, "b": 4.317, "c": 8.529, "beta": 116.99}, "sites": [["Sr", "4i", 0.1486, 0, 0.0753], ["Mg", "4i", 0.0357, 0, 0.3586], ["Mg", "4i", 0.3197, 0, 0.5537], ["Mg", "4i", 0.3973, 0, 0.3006], ["Pt", "4i", 0.1861, 0, 0.66], ["Pt", "4i", 0.4861, 0, 0.8358]], "relaxed_in": "r²SCAN", "before_relaxation": {"source": "a calculated one from the Alexandria database", "space_group": "C2/m", "cell": {"a": 16.361, "b": 4.346, "c": 8.596, "beta": 117.23}, "sites": [["Sr", "4i", 0.1474, 0, 0.0762], ["Mg", "4i", 0.0351, 0, 0.3592], ["Mg", "4i", 0.3198, 0, 0.5529], ["Mg", "4i", 0.3949, 0, 0.2951], ["Pt", "4i", 0.1873, 0, 0.6616], ["Pt", "4i", 0.4864, 0, 0.8353]]}}, "notes_on_the_results": {"notes": ["Another structure of this formula, one from Alexandria in space group C2/m too, lies 4 meV per atom below the crystal, which counts as a tie, and its volume is about 2% smaller.", "No lower state came from starting with parallel spins."]}, "run_times": {"relaxation_and_ground_state": ["The learned potential PET-MAD, first guess at the structure, which DFT may not use (12 atoms): 18 s on 4 vCPUs (Intel Xeon).", "Our DFT code, r²SCAN single point, 2 runs (12 atoms): 19 s (48 k-points, spin-polarised) and 19 s (135 k-points, light settings) on 4 vCPUs (Intel Xeon).", "Our DFT code, r²SCAN single point, 3 runs (12 atoms): from 7 s (135 k-points, spin-polarised, light settings) to 9 s (384 k-points) on 16 vCPUs, summing to 24 s.", "Our DFT code, r²SCAN relaxation (12 atoms, 144 k-points, 5 steps): 15 s on 16 vCPUs (Intel Xeon).", "Our DFT code, r²SCAN single point with band energies (12 atoms, 200 k-points, bands at 241 k-points): 11 s on 16 vCPUs (AMD EPYC).", "Our DFT code, r²SCAN single point with density of states (12 atoms, 80 k-points, 640-point k-mesh for the density of states): 17 s on 16 vCPUs (Intel Xeon).", "Our DFT code, r²SCAN+SOC single point with density of states (12 atoms, 80 k-points, 640-point k-mesh for the density of states): 51 s on 16 vCPUs (Intel Xeon).", "Together these used 35 vCPU-minutes."]}}